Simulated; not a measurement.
{"title": "A matched pair for the selective deposition of HfO₂: HfCl₄, with EtOH as the inhibitor, on Cu(111) and on AlN", "precursor": "HfCl₄ [hafnium tetrachloride]", "inhibitor": "EtOH [ethanol]", "co-reactant": "H₂O [water]", "series": ["Selective deposition: HfCl₄ [hafnium tetrachloride], after each inhibitor, on two surfaces. The first is bare Cu(111), and the second is AlN(0001), with NH₂ on three in four of the top Al atoms and NH₃ on the rest", "Selective deposition: HfCl₄ [hafnium tetrachloride], after EtOH [ethanol], on two surfaces. The first is bare Cu(111), and the second is each member in turn"], "method": "Plane-wave PAW DFT, on periodic slabs. Learned potentials quenched any glass and proposed the poses and paths, and r²SCAN+rVV10 refined the lowest, so it gives the structures, bond lengths and charges. The other functionals' energies are single points on those structures, with hybrids only where the slab has a gap. A lower pose or path may exist, and only a few sorts of first reaction were searched. On a layer those were up to three sorts at what is left of the surface, and one attack on the inhibitor.", "known_errors": "Such calculations failed our test of whether they predict a measured selectivity. A kinetic rule, which we fixed beforehand, turned their energies into a call of growth on one surface, on the other, or with no selectivity. It was right for 22 of 50 published cases (44%), where always saying “no selectivity” is right for 25. Of the 25 selective cases it got 6 and had 3 backwards, and it called 9 of the other 25 selective. Where all the functionals agreed it was right for 19 of 38. On 24 further cases it got 11, as does that same guess. This tests the slabs, the energies and that rule together, and says nothing of any one energy's accuracy. The simpler comparisons of rates that are given here weren't tested themselves, and neither they nor the methods' agreement should be read as a forecast of whether or where a film grows. Each surface is one small, ideal patch, which is taken to stay as it is. A rate is that of the most reactive site that was found, however scarce, so a face with few such sites can seem as reactive as one with many. Steps, grain boundaries, dirt, later reactions, the precursor's decomposition in the gas and the growth of nuclei are left out, so a ratio of first steps' rates isn't a film's selectivity. This method's transition states missed our check against measurements: r²SCAN+rVV10 put 18 of 19, mostly of small molecules on silicon and metals, lower against the gas than experiments do, and was off by 0.38 eV on average (76% of their mean size, or 3.7 decades in a rate at 250 °C), and rev-vdW-DF2 by 0.30 eV (59%). A second check judged r²SCAN+rVV10's mean errors by pass marks that we fixed beforehand. Its measurements are mostly of small molecules, and its desorptions mostly of weakly bound ones, near 200 K. The 55 free-energy barriers to desorption from metals were 22% off, mostly too high, which passes, but is no better than guessing one value for all (rev-vdW-DF2 was 30% off, mostly too low, and misses). Without Au and Ag r²SCAN+rVV10's error is 32%, which would miss. The 31 on bare oxides and graphite were 18% off, which passes (rev-vdW-DF2 was 29% off, and misses). The 20 prefactors of desorption were 1.5 decades off, mostly too high, which only just passes, but is no better than guessing one value for all. The 16 free-energy barriers to a first reaction on metals were 26% off, mostly too low, which misses (rev-vdW-DF2 was 26% off, mostly too low, and misses). The 14 free-energy barriers to a layer's decomposition on metals were 51% off, mostly too high, which misses, and is no better than guessing one value for all (rev-vdW-DF2 was 50% off, and misses). The worst was four times too high, in a perfect layer that left its fragments no free site, and 3 more layers gave no value. The 10 chances that a precursor reacts at a collision were 4.2 decades off, too high in 8, which misses, and is no better than guessing one value for all (rev-vdW-DF2 was 4.0 decades off, too high in 8, and misses). About half of those references are our estimates from the dose that saturates a face, whereas the calculation is for its best site. The 12 chances that H₂ or CH₄ reacts at a collision with a metal were 1.6 decades off, too high in 12, which passes (rev-vdW-DF2 was 1.0 decades off, too high in 10, and passes). The 43 full layers' densities were 27% off, which misses. On metals the outcome was right for 42 of 43 molecules that react on heating, and 18 of 27 that leave whole, which misses. Another 5 of its slowest cases hadn't ended. No rate was checked for a precursor of Mo, Ru or Hf, on a native oxide, or for any precursor on a layer.", "definitions": "Energies are electronic ones, in eV, with no zero-point term. A binding energy, a top and a reaction energy count from the surface and the molecule apart, and are negative where they lie lower. A reaction's top is its highest saddle, or what stands in for one, and its products may lie higher still. Its barrier is that top above the whole molecule's bound state, as it's given. No barrier was searched between that state and the gas or a path's start, so the desorption barrier is taken as the binding's size. A reaction's values are those of the site where its path was followed, and its product may lie lower at another. A table of the fastest reaction's rates takes each method's own fastest at each temperature. But on a layer each reaction's way in from the gas was followed too, and gives the top where it's the harder step. A layer's loss counts from the intact layer, with any co-reactant apart. It's that of one of the better-held molecules, so a weaker one may go sooner, and the last ones later. A method that has no value for it is given r²SCAN+rVV10's in the fates. Those and the uptakes are a freshly dosed layer's, before any co-reactant. A star marks what is bound to the surface, and ·H a molecule or ligand that has taken up a hydrogen.", "rates": {"about": "Rates are by transition-state theory, from each named method's energies on r²SCAN+rVV10's structures, with a value for each temperature. The spread is the range of the methods' logarithms. rev-vdW-DF2 and optB88-vdW are close kin, so their agreement shows little. Gases are ideal, with their translation, rigid rotation, symmetry number and spin. Calculated vibrations are r²SCAN+rVV10's harmonic ones, of the whole molecule and of the surface's light atoms that it engages. A small imaginary one counts as real, and any under 50 cm⁻¹ is raised to that. Vibrations from the clean face are r²SCAN+rVV10's harmonic ones for the same sort of state without the inhibitor, so they leave out any entropy that crowding takes. Estimated vibrations come from a rule of ours, which turns a gas's rigid motions into soft vibrations and is fitted to calculated ones, so their prefactors are only typical ones. On 919 calculated states, most of them outside that fit, it misses the free energy's thermal part by 12% on average (about 13-fold in a rate at 280 °C), and by far more with bulky ligands, so it's shifted to match a like calculated state where there is one. Every site is taken to cover 0.2 nm², to match the calculated one, to ignore its neighbours and to trap each molecule that strikes it while it's empty. Desorption follows from that by detailed balance. “At once” marks a constant over kT/h, about 10¹³ s⁻¹, where this theory fails and no spread is given. A reaction's rate is how fast an unreacted site is converted for good, if that were its only reaction. A product can fall back until its by-product leaves, or until a further step uses it up, which is assumed to take a second. Only the time that a site spends unreacted is counted, so a rate can exceed that step's. A layer's group that leaves as a molecule counts as lost only once it's in the gas. An H atom that splits off an arriving molecule on a metal is assumed not to return. The rate includes the wait for a molecule, so it can't exceed the collisions, and methods that all reach that limit may still differ on the barrier. Tunnelling, other conformers and a weakly bound molecule's free gliding are left out, so the spread isn't the whole error. These are single steps on an ideal face, and not rates of growth.", "celsius": [150, 250, 350], "pressures_Pa": {"precursor": 10, "inhibitor": 100, "co-reactant": 100}}, "surfaces": {"Cu(111)": {"is": "bare Cu(111)", "work_function_eV": {"r²SCAN+rVV10": 4.93}}, "AlN": {"is": "AlN(0001), with NH₂ on three in four of the top Al atoms and NH₃ on the rest", "note": "The slab is undoped, so the field of the crystal's spontaneous polarisation isn't screened by carriers. Its lowest empty level lies at its back, which narrows its gap and can take an adsorbate's electron.", "slab's_band_edges_from_the_vacuum_eV": {"r²SCAN+rVV10": {"highest_filled": -5.23, "lowest_empty": -2.35}, "HSE06-D3(BJ)": {"highest_filled": -5.87, "lowest_empty": -2.41}}}}, "precursor_on_the_clean_surfaces": {"Cu(111)": {"cell": "0.88 nm², 64 atoms before the gas, 4×4 k-points and 510 eV", "whole_molecule": {"held_by": "4 bonds between its Hf and the face's Cu and 3 bonds between its Cl and the face's Cu", "shortest_distances_Å": {"its Hf to the face's Cu": 2.51, "its Cl to the face's Cu": 2.43}, "its_most_stretched_bond": "Hf–Cl, by 8%", "bader_charge_of_the_bound_molecule_e": -0.3, "binding_energy_eV": {"r²SCAN+rVV10": -1.24, "rev-vdW-DF2": -0.72, "optB88-vdW": -0.78, "spread": "0.52 eV (42%)"}, "vibrations": "calculated", "desorption": {"log10_prefactor_per_second_at_250_C": 16.5, "log10_rate_constant_per_second": {"r²SCAN+rVV10": [3.0, 5.6, 7.4], "rev-vdW-DF2": [9.2, 10.6, 11.6], "optB88-vdW": [8.5, 10.1, 11.1], "spread": [5.0, 4.2]}}}, "fastest_reaction_by_r²SCAN+rVV10_at_250_C": {"equation": "HfCl₄ → HfCl₃* + Cl*", "doubts": ["Some of these results are doubtful; see the notes after them."], "sort": "scission of its Hf–Cl bond", "lengths_at_its_top_Å": {"Hf–Cl, parting": 2.95}, "bader_charge_of_the_gas's_atoms_at_its_end_e": -0.21, "reaction_energy_eV": {"r²SCAN+rVV10": -1.19, "rev-vdW-DF2": -0.71, "optB88-vdW": -0.77, "spread": "0.48 eV (40%)"}, "vibrations": "calculated", "log10_prefactor_per_second_at_250_C": 12.8, "notes_on_the_results": {"doubts": ["By r²SCAN+rVV10 at 250 °C its product mostly falls back, so its rate rests on the assumed further step, and would be higher if that is quicker, as when its parts move apart on the metal or one of them desorbs."]}}}, "AlN": {"cell": "1.00 nm², 144 atoms before the gas, 1×1 k-points and 510 eV", "whole_molecule": {"held_by": "3 bonds between its Hf and the face's N and 9 hydrogen bonds between its Cl and the face's H", "shortest_distances_Å": {"its Hf to the face's N": 2.24, "its Cl to the face's H": 2.11}, "its_most_stretched_bond": "Hf–Cl, by 10%", "bader_charge_of_the_bound_molecule_e": -0.23, "binding_energy_eV": {"r²SCAN+rVV10": -1.7, "rev-vdW-DF2": -1.34, "optB88-vdW": -1.54, "HSE06-D3(BJ)": -1.99, "ωB97M-V": -1.92, "spread": "0.65 eV (38%)"}, "vibrations": "calculated"}, "fastest_reaction_by_r²SCAN+rVV10_at_250_C": {"equation": "N–H* + HfCl₄ → N–HfCl₃* + HCl", "sort": "exchange of its Cl with the face's N–H", "lengths_at_its_top_Å": {"N–H, parting": 1.54, "Hf–Cl, parting": 3.63, "Hf–N, forming": 2.3}, "reaction_energy_with_the_by_product_in_the_gas_eV": {"r²SCAN+rVV10": -0.8, "rev-vdW-DF2": -0.55, "optB88-vdW": -0.7, "HSE06-D3(BJ)": -1.09, "ωB97M-V": -1.03, "spread": "0.54 eV (68%)"}, "desorption_barrier_of_the_by_product_eV": {"r²SCAN+rVV10": 0.44, "rev-vdW-DF2": 0.42, "optB88-vdW": 0.47, "HSE06-D3(BJ)": 0.46, "ωB97M-V": 0.4, "spread": "0.07 eV (16%)"}, "vibrations": "calculated", "log10_prefactor_per_second_at_250_C": 13.4}}}, "inhibitor_on_the_clean_surfaces": {"Cu(111)": {"cell": "0.88 nm², 64 atoms before the gas, 4×4 k-points and 540 eV", "whole_molecule": {"held_by": "1 bond between its O and the face's Cu", "shortest_distances_Å": {"its O to the face's Cu": 2.19}, "bader_charge_of_the_bound_molecule_e": 0.0, "binding_energy_eV": {"r²SCAN+rVV10": -0.65, "rev-vdW-DF2": -0.46, "optB88-vdW": -0.53, "spread": "0.19 eV (29%)"}, "vibrations": "calculated", "desorption": {"log10_prefactor_per_second_at_250_C": 15.9, "log10_rate_constant_per_second": {"r²SCAN+rVV10": [9.3, 10.6, 11.4], "rev-vdW-DF2": [11.5, 12.3, 12.9], "optB88-vdW": [10.6, 11.7, 12.3], "spread": [2.2, 1.7, 1.5]}}}, "fastest_reaction_by_r²SCAN+rVV10_at_250_C": {"equation": "EtOH → OEt* + H*, by O–H scission", "doubts": ["Some of these results are doubtful; see the notes after them."], "sort": "scission of its O–H bond", "lengths_at_its_top_Å": {"O–H, parting": 1.39}, "bader_charge_of_the_gas's_atoms_at_its_end_e": -0.89, "reaction_energy_eV": {"r²SCAN+rVV10": -0.92, "rev-vdW-DF2": -0.46, "optB88-vdW": -0.5, "spread": "0.46 eV (50%)"}, "vibrations": "calculated", "log10_prefactor_per_second_at_250_C": 12.9, "notes_on_the_results": {"doubts": ["By r²SCAN+rVV10 at 250 °C its H could return within a second, so its rate holds only if that H is carried off.", "Its reaction energy is that of a lower form of the product, to which no way was calculated."]}}, "other_reactions": [{"equation": "EtOH → C₂H₅O* + H*, by C–H scission", "doubts": ["Some of these results are doubtful; see the notes after them."], "r²SCAN+rVV10": {"reaction_energy_eV": 0.14}, "notes_on_the_results": {"doubts": ["Its reaction energy is that of a lower form of the product, to which no way was calculated."]}}]}, "AlN": {"cell": "1.00 nm², 144 atoms before the gas, 1×1 k-points and 540 eV", "whole_molecule": {"held_by": "1 hydrogen bond between its H and the face's N", "shortest_distances_Å": {"its H to the face's N": 1.91}, "bader_charge_of_the_bound_molecule_e": -0.05, "binding_energy_eV": {"r²SCAN+rVV10": -0.48, "rev-vdW-DF2": -0.42, "optB88-vdW": -0.51, "HSE06-D3(BJ)": -0.45, "ωB97M-V": -0.46, "spread": "0.09 eV (19%)"}, "vibrations": "calculated", "desorption": {"log10_prefactor_per_second_at_250_C": 16.2, "log10_rate_constant_per_second": {"r²SCAN+rVV10": [11.7, 12.6, "at once"], "rev-vdW-DF2": [12.5, "at once", "at once"], "optB88-vdW": [11.4, 12.3, 12.9], "HSE06-D3(BJ)": [12.0, 12.8, "at once"], "ωB97M-V": [12.0, 12.8, "at once"], "spread": [1.1, null, null]}}}, "fastest_reaction_by_r²SCAN+rVV10_at_250_C": {"equation": "NH₂* + EtOH → OEt* + NH₃", "doubts": ["Some of these results are doubtful; see the notes after them."], "sort": "condensation of its O–H with the face's N–H group", "lengths_at_its_top_Å": {"O–H, parting": 2.09, "H–N, forming": 1.01, "Al–O, forming": 2.1}, "reaction_energy_with_the_by_product_in_the_gas_eV": {"r²SCAN+rVV10": -0.62, "rev-vdW-DF2": -0.56, "optB88-vdW": -0.64, "HSE06-D3(BJ)": -0.53, "ωB97M-V": -0.64, "spread": "0.11 eV (18%)"}, "vibrations": "calculated and estimated", "log10_prefactor_per_second_at_250_C": 12.9, "notes_on_the_results": {"doubts": ["Its top has no imaginary vibration among the atoms that were moved, so it's very flat, or needs more of the face to move."]}}}}, "inhibitor_layers": {"Cu(111)": {"form": "a layer of C₂H₅O from EtOH, held by O–Cu bonds (EtOH → C₂H₅O* + ½ H₂)", "molecules_in_the_cell": 7, "molecules_per_nm2": 4.7, "height_Å": 4.3, "bonds_to_the_face": {"O–Cu": {"for_each_molecule": 3.0, "mean_Å": 2.03}}, "share_of_the_face_hidden_from_above": 0.85, "widest_opening_from_above_Å": 1.5, "widest_opening_with_one_missing_Å": 2.9, "energy_of_adding_the_first_eV": {"r²SCAN+rVV10": -0.61, "rev-vdW-DF2": -0.32, "optB88-vdW": -0.41, "spread": "0.29 eV (48%)"}, "loss_by_heat": {"equation": "C₂H₅O* → C₂H₄O + H*", "reaction_energy_with_the_by_product_in_the_gas_eV": {"r²SCAN+rVV10": 1.18, "rev-vdW-DF2": 0.93, "optB88-vdW": 1.08, "spread": "0.25 eV (21%)"}, "vibrations": "calculated", "log10_rate_per_molecule_per_second": {"r²SCAN+rVV10": [2.8, 4.9, 6.3], "rev-vdW-DF2": [3.7, 5.6, 6.9], "optB88-vdW": [3.3, 5.3, 6.6], "spread": [0.9, 0.7, 0.6]}}, "loss_by_H₂O": {"equation": "C₂H₅O* + H₂O → EtOH + OH*", "doubts": ["Some of these results are doubtful; see the notes after them."], "reaction_energy_with_the_by_product_in_the_gas_eV": {"r²SCAN+rVV10": 0.48, "rev-vdW-DF2": 0.4, "optB88-vdW": 0.47, "spread": "0.08 eV (17%)"}, "vibrations": "calculated", "log10_rate_per_molecule_per_second": {"r²SCAN+rVV10": [1.3, 2.4, 2.9], "rev-vdW-DF2": [2.3, 3.0, 3.1], "optB88-vdW": [1.5, 2.5, 3.1], "spread": [1.0, 0.6, 0.2]}, "notes_on_the_results": {"doubts": ["This is of H₂O's binding. The face has rearranged under the bound molecule, in that 2 of its Cu–O bonds parted. The binding includes that, and no barrier to it was searched for."]}}}, "AlN": {"no_layer": "No layer was built, since by r²SCAN+rVV10 the whole molecule leaves within a second even at 100 °C, and no reaction that was found would leave a lasting product within an hour at 1 kPa and up to 400 °C."}}, "precursor_on_a_full_layer": {"Cu(111)": {"note": "These take the layer as given, though r²SCAN+rVV10 doesn't show it to stay at 150 or 250 or 350 °C.", "cell": "1.48 nm², with 164 atoms in the slab and its layer, 2×2 k-points and a cutoff of 540 eV", "whole_molecule": {"held_by": "no bond or hydrogen bond, going by distances", "shortest_distances_Å": {"its Hf to an inhibitor's H": 3.22}, "height_of_its_Hf_above_the_undisturbed_layer's_highest_heavy_atom_Å": 3.3, "bader_charge_of_the_bound_molecule_e": 0.0, "binding_energy_eV": {"r²SCAN+rVV10": -0.37, "rev-vdW-DF2": -0.31, "optB88-vdW": -0.48, "spread": "0.17 eV (46%)"}, "vibrations": "estimated", "desorption": {"log10_rate_constant_per_second": {"r²SCAN+rVV10": ["at once", "at once", "at once"], "rev-vdW-DF2": ["at once", "at once", "at once"], "optB88-vdW": [12.1, 12.9, "at once"]}}}}}, "precursor_on_a_layer_with_one_molecule_missing": {"Cu(111)": {"note": "These take the layer as given, though r²SCAN+rVV10 doesn't show it to stay at 150 or 250 or 350 °C.", "cell": "1.48 nm², with 156 atoms in the slab and its layer, 2×2 k-points and a cutoff of 540 eV", "doubts": ["Some of these results are doubtful; see the notes after them."], "not_searched": ["No further reaction was searched, since in the learned potential the precursor reacts freely with the face itself."], "whole_molecule": {"held_by": "bonding of its Hf to an inhibitor's O, bonding of its Hf to the face's Cu and bonding of its Cl to the face's Cu", "shortest_distances_Å": {"its Cl to the face's Cu": 2.37, "its Hf to the face's Cu": 2.85, "its Hf to an inhibitor's O": 1.89}, "height_of_its_Hf_above_the_undisturbed_layer's_highest_heavy_atom_Å": -0.5, "bader_charge_of_the_bound_molecule_e": -0.17, "binding_energy_eV": {"r²SCAN+rVV10": -2.54, "rev-vdW-DF2": -2.11, "optB88-vdW": -2.31, "spread": "0.43 eV (17%)"}, "vibrations": "estimated", "desorption": {"log10_prefactor_per_second_at_250_C": 16.8, "log10_rate_constant_per_second": {"r²SCAN+rVV10": [-12.6, -7.0, -3.2], "rev-vdW-DF2": [-7.6, -2.9, 0.3], "optB88-vdW": [-9.9, -4.8, -1.3], "spread": [5.0, 4.1, 3.5]}}}, "fastest_reaction_by_r²SCAN+rVV10_at_250_C": {"equation": "HfCl₄ → HfCl₃* + Cl*", "doubts": ["Some of these results are doubtful; see the notes after them."], "sort": "scission of its Hf–Cl bond", "lengths_at_its_top_Å": {"Hf–Cl, parting": 3.41}, "reaction_energy_eV": {"r²SCAN+rVV10": -2.28, "rev-vdW-DF2": -1.78, "optB88-vdW": -1.95, "spread": "0.50 eV (22%)"}, "vibrations": "from the clean face and estimated", "log10_prefactor_per_second_at_250_C": 13.1, "notes_on_the_results": {"doubts": ["By r²SCAN+rVV10 at 250 °C its product mostly falls back, so its rate rests on the assumed further step, and would be higher if that is quicker, as when its parts move apart on the metal or one of them desorbs.", "The search moved inhibitors by up to 1.6 Å across the face, and the energies include that. No barrier to those moves was calculated, so the layer may block more than this shows."]}}, "notes_on_the_results": {"doubts": ["The search moved inhibitors by up to 1.5 Å across the face, and the energies include that. No barrier to those moves was calculated, so the layer may block more than this shows.", "Other bonds changed too, or an inhibitor was pushed up, and the energies include that."]}}}, "comparison": {"about": "These are calculated steps on ideal slabs, and no forecast of whether or where a film grows, even where the methods agree. A rule that we built on such steps called 22 of 50 published cases of selective deposition rightly (44%), where always saying “no selectivity” gets 25. What follows comes from the same states as the rates above. The precursor's uptake is how often an empty site gains it for at least a second. Where the bound molecule stays that long, every collision is assumed to count, less any that a calculated saddle before that state turns back. Otherwise it's the collisions times the chance of its likeliest reaction that leaves its central atom there. It has a range where a product can fall back or carry that atom off, or where the whole molecule, if it ignored its neighbours, would fill most sites but leaves within a second, as the further step that uses that state up takes a second or no time. Where r²SCAN+rVV10 has a by-product leave within that second, its calculated exit is the further step, and gives no range. By our own criterion the inhibitor stays where a lone molecule takes the layer's form within 100 s at 100 Pa, and then can't return to the gas within a second. A form that loses an H to a metal, or an acidic one to a bare metallic nitride's N or a metal's adsorbed O (whose hop to the metal is assumed), stays instead unless it's over 0.2 eV uphill in free energy, with that H adsorbed or gone as H₂ at 0.1 Pa, and always where we lack the H's energy. The layer is then taken to be complete, unless heat removes one of its molecules, or takes one over the top of a scission on a metal (other than a β hydrogen's), within a second, which may only thin it, and the precursor then has no rate. Nor has it where a form that wouldn't last crosses such a top, or loses one of two fragments other than H, sooner than it returns to the gas. Otherwise, where no form stays the surface is taken to be clean, though a few molecules may still break there, and where only another form does, whose layer wasn't calculated, the precursor has no rate. A layer is full by our own cut-off on what a further molecule gains, and a missing molecule's site is as it was before the inhibitor came. Further bonds, cross-links and reactions of a molecule's leftover ligands are left out, and only a few sorts of loss were searched. A form that has given off a by-product is assumed not to return, though on a hydroxylated oxide it might, by taking a neighbouring OH's proton.", "the_inhibitor's_fate": {"Cu(111)": {"r²SCAN+rVV10": ["reacts too slowly to stay", "thins or decomposes", "thins or decomposes"], "rev-vdW-DF2": ["reacts too slowly to stay", "doesn't stay", "doesn't stay"], "optB88-vdW": ["reacts too slowly to stay", "reacts too slowly to stay", "doesn't stay"]}, "AlN": {"r²SCAN+rVV10": ["reacts too slowly to stay", "reacts too slowly to stay", "reacts too slowly to stay"], "rev-vdW-DF2": ["reacts too slowly to stay", "reacts too slowly to stay", "reacts too slowly to stay"], "optB88-vdW": ["reacts too slowly to stay", "reacts too slowly to stay", "reacts too slowly to stay"], "HSE06-D3(BJ)": ["reacts too slowly to stay", "reacts too slowly to stay", "reacts too slowly to stay"], "ωB97M-V": ["reacts too slowly to stay", "reacts too slowly to stay", "reacts too slowly to stay"]}}, "log10_of_the_precursor's_uptake_on_Cu(111)_over_that_on_AlN": {"without the inhibitor": {"r²SCAN+rVV10": ["-3.0 to 0.0", "-5.5 to 0.0", "-7.0 to 0.2"], "rev-vdW-DF2": ["-8.0 to 0.8", "-8.6 to 1.6", "-8.9 to 2.1"], "optB88-vdW": ["-8.0 to 0.0", "-9.3 to 0.3", "-9.6 to 0.9"], "spread": [5.0, 2.6]}}, "at_250_C": {"the inhibitor": "By r²SCAN+rVV10, on Cu(111) the inhibitor thins or decomposes, and on AlN it reacts too slowly to stay. On Cu(111) the layer's form lasts only if the H that it loses is carried off. On Cu(111) heat removes a better-held molecule of the layer in about 10^-5 s (C₂H₅O* → C₂H₄O + H*, +1.2 eV). What that leaves can differ from the calculated gap. On Cu(111) H₂O removes a better-held molecule of the layer in about 10^-2 s (C₂H₅O* + H₂O → EtOH + OH*, +0.5 eV). What that leaves can differ from the calculated gap. By rev-vdW-DF2, on Cu(111) it doesn't stay. By optB88-vdW, on Cu(111) it reacts too slowly to stay.", "without the inhibitor": "By r²SCAN+rVV10, on Cu(111) the precursor is taken up by reacting (HfCl₄ → HfCl₃* + Cl*), at about 10^-1 s⁻¹, or at about 10^4 s⁻¹ if that product, which can fall back, is used up at once. On AlN the precursor is taken up by reacting (N–H* + HfCl₄ → N–HfCl₃* + HCl), at about 10^4 s⁻¹. Its calculated uptake is left undecided between the two by all 3 methods."}}}